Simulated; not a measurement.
{"title": "Condensation, on hydroxylated monoclinic HfO₂(-111), with 2.3 terminal OH and 2.3 bridging OH per nm²: first ZrCl₄ binds at O–H and loses Cl as HCl; then H₂O replaces the grafted group's Cl with OH, releasing HCl (three times); and in this step the grafted group loses OH as H₂O to another O–H", "sort": "condensation", "process": "Steps of this sort occur in a film's cross-linking during atomic layer deposition. These molecules and this surface are one of many combinations that were calculated for comparison, and need not be a working process.", "equation": "O–H* + O–Zr(OH)₃* → (O)₂Zr(OH)₂* + H₂O", "notation": "A star marks what is bound to the surface. The atoms before a grafted atom count the surface's hydrogens that its ligands have taken, and it may be bonded to more.", "surface": "hydroxylated monoclinic HfO₂(-111), with 2.3 terminal OH and 2.3 bridging OH per nm², carrying the product of O–H* + ZrCl₄ → O–ZrCl₃* + HCl, and then of O–ZrCl₃* + H₂O → O–ZrCl₂(OH)* + HCl, and then of O–ZrCl₂(OH)* + H₂O → O–ZrCl(OH)₂* + HCl, and then of O–ZrCl(OH)₂* + H₂O → O–Zr(OH)₃* + HCl. Its Zr atom is bonded to two O and one OH of the face's own", "molecules": ["ZrCl₄, zirconium tetrachloride", "H₂O, water"], "series": [{"series": "on several surfaces: first ZrCl₄ binds at X–H and loses Cl as HCl; then H₂O replaces the grafted group's Cl with OH, releasing HCl (three times); and in this step the grafted group loses OH as H₂O to another X–H", "what_changes": "the surface", "here": "hydroxylated monoclinic HfO₂(-111), with 2.3 terminal OH and 2.3 bridging OH per nm²"}, {"series": "on hydroxylated monoclinic HfO₂(-111), with 2.3 terminal OH and 2.3 bridging OH per nm²: first MCl₄ binds at O–H and loses Cl as HCl; then H₂O replaces the grafted group's Cl with OH, releasing HCl (three times); and in this step the grafted group loses OH as H₂O to another O–H", "what_changes": "the central atom M", "here": "Zr"}], "method": {"slab": "The slab was cut from the bulk crystal, with 3 trilayers, of which the lowest is held. Water was split on it, at places that were sought with the learned potential PET-MAD and ranked in r²SCAN+rVV10. Its back has the same ending, which is held too. The cell has r²SCAN+rVV10's own lattice constants. A terminal OH can lean over to bridge two Hf at almost no change of energy, so an adsorbate can move it. On the like face of ZrO₂ every OH is bridging. For this record DFT relaxed all but the 45 held atoms of the slab's 132 (Hf₃₆ZrH₁₄O₈₁), in a periodic cell of 11.87 by 12.09 Å at 114° (1.31 nm²) that is 27.5 Å high.", "dft": "Plane-wave PAW DFT in our DFT code, with a cutoff of 540 eV (around which the plane waves fade out), the Γ point alone, Gaussian smearing of 0.01 eV and a dipole correction. Each gas is one molecule in a box, at the same cutoff. Structures were converged on r²SCAN+rVV10's own forces, to 0.03 eV/Å unless a doubt says otherwise, by our optimiser, in which a learned potential only chooses the next point. Each energy is then a single point with a search for lower electronic states, magnetic ones included. The values in HSE06-D3(BJ), rev-vdW-DF2, RPBE and ωB97M-V are such single points on r²SCAN+rVV10's structures, and not those methods' own minima or saddles. RPBE has no dispersion term, so can put a state that dispersion binds, as it does a large adsorbed molecule, far too high.", "search": "Paths were searched with the potential PET-MAD (PET-MAD-S 1.6, learned from r²SCAN without spin), with D3(BJ) added. From 12 choices of reacting atoms it relaxed 195 poses with the bonds half made, tried to climb from 32 of them to saddles, and drove the bonds from 20 other starts, and found 28 paths, repeats included. The choices were of these sorts: at an OH bonded to two Hf and one Zr, with that group's own hydrogen; with the proton of an OH bonded to one Hf, the Zr keeping the bonds that it has; with the proton of an OH bonded to two Hf, the Zr keeping the bonds that it has. A second learned potential made 165 further searches for saddles. 4 of the lowest paths were then tried in DFT. The record gives one that runs downhill from the gas if there is one, and otherwise the lowest, preferring those without side reactions. Each saddle has a negative curvature in DFT, and was followed down on both sides. A lower path, or another reaction altogether, may exist.", "zero_point_terms": "They are harmonic, from the vibrations of 13 atoms at and around the reacting bonds, with all the others held. Each is for r²SCAN+rVV10's own states, and needn't suit a method whose value is between others.", "warnings": "The optimiser's points go through the program's interface for dynamics, which can warn of a trajectory's energy whenever the search jumps to an unrelated structure. A real change of electronic state at a given structure shows against its single point, and is then listed as a doubt."}, "known_errors": ["This sort of step hasn't been checked against measurements. Where 17 of our saddles' energies from the gas were set against experiments, mostly for small molecules on silicon and metals, r²SCAN+rVV10 was off by 0.38 eV on average (70% of their mean size), and too low in 16. On the same structures the error was 0.30 eV (55%) in rev-vdW-DF2, 0.28 eV (51%) in RPBE.", "In 97 random steps of this kind, searched with one potential, a second search with twice the tries found a path more than 0.1 eV lower, or one with no barrier, in 16, where barriers averaged 0.9 eV. Three slower ones hadn't ended, and neither search can find a mechanism that wasn't among its routes.", "On our structures, mostly of non-metals, VASP's single points repeated 133 of r²SCAN+rVV10's barriers to 0.008 eV on average (1% of their mean size), and 159 reaction energies to 0.012 eV (1%). A finer k-mesh moved such values by under 0.01 eV on average (under 1%), and by 0.17 eV at most.", "Energies are electronic ones, extrapolated to no smearing, with no zero-point, thermal or entropy terms and no spin–orbit coupling. They hold for this slab and coverage, and the slab's size wasn't varied for this case."], "reacting_bonds": {"site_and_mechanism": "at an OH bonded to two Hf and one Zr, with that group's own hydrogen", "bonds_to_form": ["H119–O131"], "bonds_to_break": ["O116–H119"], "bonds_free_to_break_or_stay": ["Zr125–O131"]}, "outcome": "One saddle was found on the path. The path's largest rise is from the surface before the step to the products apart.", "values": [{"quantity": "barrier", "definition": "The energy of the saddle less that of the surface before the step.", "eV": {"r²SCAN+rVV10": 0.9, "HSE06-D3(BJ)": 0.93, "rev-vdW-DF2": 0.86, "RPBE": 0.99, "ωB97M-V": 1.07}, "agreement": "The slab's 4 methods with dispersion span 0.21 eV, or 23% of r²SCAN+rVV10's value.", "zero_point_term_to_add_eV": {"r²SCAN+rVV10": -0.06}}, {"quantity": "reverse barrier", "definition": "The energy of the saddle less that of the path's end.", "eV": {"r²SCAN+rVV10": 0.09, "HSE06-D3(BJ)": 0.09, "rev-vdW-DF2": 0.08, "RPBE": 0.12, "ωB97M-V": 0.16}, "agreement": "The slab's 4 methods with dispersion span 0.08 eV.", "zero_point_term_to_add_eV": {"r²SCAN+rVV10": -0.11}}, {"quantity": "largest rise", "definition": "Each method's own largest rise from one state to a later one, between the reactants and the products, among the states that it calculated. In r²SCAN+rVV10 it's from the surface before the step to the products apart.", "eV": {"r²SCAN+rVV10": 2.1, "HSE06-D3(BJ)": 2.06, "rev-vdW-DF2": 1.93, "RPBE": 1.68, "ωB97M-V": 2.2}, "agreement": "The slab's 4 methods with dispersion span 0.27 eV, or 13% of r²SCAN+rVV10's value.", "zero_point_term_to_add_eV": {"r²SCAN+rVV10": -0.05}}, {"quantity": "reaction energy", "definition": "The energy of the products apart less that of the surface before the step. It's negative where the step releases energy. The surface after was relaxed from this path's end, and may not be in its lowest form.", "eV": {"r²SCAN+rVV10": 2.1, "HSE06-D3(BJ)": 2.06, "rev-vdW-DF2": 1.93, "RPBE": 1.68, "ωB97M-V": 2.2}, "agreement": "The slab's 4 methods with dispersion agree on the sign, and span 0.27 eV, or 13% of r²SCAN+rVV10's value. RPBE, without dispersion, has the same sign as r²SCAN+rVV10.", "zero_point_term_to_add_eV": {"r²SCAN+rVV10": -0.05}}, {"quantity": "reaction energy to the lowest product found", "definition": "The same equation's energy, to the lowest product of a separate search over sites and conformers, which a learned potential proposed and DFT relaxed. No path to that product was calculated. This case's series take this value. Its route or site, before it relaxed: at an OH bonded to two Hf and one Zr, with that group's own hydrogen. In it Hf102 is bonded to O81, O104, O114, O110, O96 and O90; O116 is bonded to Zr125, Hf91 and Hf107; Zr125 is bonded to O122, O131, O116 and O126.", "eV": {"r²SCAN+rVV10": 1.97, "HSE06-D3(BJ)": 1.81, "rev-vdW-DF2": 1.65, "RPBE": 0.88, "ωB97M-V": 1.98}, "agreement": "The slab's 4 methods with dispersion agree on the sign, and span 0.33 eV, or 17% of r²SCAN+rVV10's value. RPBE, without dispersion, has the same sign as r²SCAN+rVV10."}, {"quantity": "reaction energy before anything leaves", "definition": "The energy of the path's end less that of the surface before the step.", "eV": {"r²SCAN+rVV10": 0.82, "HSE06-D3(BJ)": 0.84, "rev-vdW-DF2": 0.78, "RPBE": 0.87, "ωB97M-V": 0.91}, "agreement": "The slab's 4 methods with dispersion agree on the sign, and span 0.13 eV, or 16% of r²SCAN+rVV10's value. RPBE, without dispersion, has the same sign as r²SCAN+rVV10.", "zero_point_term_to_add_eV": {"r²SCAN+rVV10": 0.05}}, {"quantity": "desorption energy of what leaves", "definition": "The energy of the products apart less that of the path's end. It includes the surface's relaxation afterwards, and no barrier to it was searched for.", "eV": {"r²SCAN+rVV10": 1.28, "HSE06-D3(BJ)": 1.22, "rev-vdW-DF2": 1.16, "RPBE": 0.81, "ωB97M-V": 1.29}, "agreement": "The slab's 4 methods with dispersion agree on the sign, and span 0.13 eV, or 10% of r²SCAN+rVV10's value. RPBE, without dispersion, has the same sign as r²SCAN+rVV10.", "zero_point_term_to_add_eV": {"r²SCAN+rVV10": -0.1}}], "rate_constants": {"about": "log₁₀ of rates in s⁻¹ over one saddle at one site, by harmonic transition-state theory. Each takes its method's energies, and r²SCAN+rVV10's quantum vibrations of the atoms that the zero-point terms cover, with those under 50 cm⁻¹ raised to that. The spread is that of the methods with dispersion. It isn't the whole error, since tunnelling, other paths, anharmonic motion and the other atoms' entropy are left out. None is given where a barrier is too low for the theory, or from a molecule that the method binds by under 3kT. They haven't been checked against measurements, and aren't rates of growth or etching.", "tables": [{"of": "From the surface before the step over the saddle. The products lie above this saddle, so the whole step can be far slower.", "rates": [{"celsius": 100, "log10_per_second": {"r²SCAN+rVV10": 0.5, "HSE06-D3(BJ)": 0.2, "rev-vdW-DF2": 1.1, "RPBE": -0.7, "ωB97M-V": -1.8}, "spread_in_decades": 2.9}, {"celsius": 200, "log10_per_second": {"r²SCAN+rVV10": 2.8, "HSE06-D3(BJ)": 2.6, "rev-vdW-DF2": 3.3, "RPBE": 1.9, "ωB97M-V": 1.0}, "spread_in_decades": 2.3}, {"celsius": 300, "log10_per_second": {"r²SCAN+rVV10": 4.3, "HSE06-D3(BJ)": 4.1, "rev-vdW-DF2": 4.7, "RPBE": 3.5, "ωB97M-V": 2.8}, "spread_in_decades": 1.9}, {"celsius": 400, "log10_per_second": {"r²SCAN+rVV10": 5.4, "HSE06-D3(BJ)": 5.2, "rev-vdW-DF2": 5.7, "RPBE": 4.7, "ωB97M-V": 4.1}, "spread_in_decades": 1.6}]}, {"of": "Backwards from the path's end over the saddle. The molecule can desorb instead, so this doesn't rank gases by how readily they react.", "rates": [{"celsius": 100, "log10_per_second": {"r²SCAN+rVV10": null, "HSE06-D3(BJ)": null, "rev-vdW-DF2": null, "RPBE": null, "ωB97M-V": 11.6}}, {"celsius": 200, "log10_per_second": {"r²SCAN+rVV10": null, "HSE06-D3(BJ)": null, "rev-vdW-DF2": null, "RPBE": null, "ωB97M-V": 11.8}}, {"celsius": 300, "log10_per_second": {"r²SCAN+rVV10": null, "HSE06-D3(BJ)": null, "rev-vdW-DF2": null, "RPBE": null, "ωB97M-V": 11.9}}, {"celsius": 400, "log10_per_second": {"r²SCAN+rVV10": null, "HSE06-D3(BJ)": null, "rev-vdW-DF2": null, "RPBE": null, "ωB97M-V": 11.9}}]}]}, "states": {"about": "All of these are r²SCAN+rVV10's, unless a key names another method. An atom's number is its place in the cell, and a bonded neighbour is any atom within about 1.3 times the sum of the covalent radii, which at a saddle can be a mere contact. Energies count from the surface before the step, with any arriving gas far away. An imaginary wavenumber is from DFT's curvature along a direction that the optimiser's model gave, so its size is a lower limit. Stiff vibrations are the harmonic ones above 1300 cm⁻¹, of the atoms around the reacting bonds alone. A slab's gap and edges are those of the whole thin slab at its k-points, surface states and underside included, so they aren't the material's own. Where a molecule has no bound empty level, its LUMO is a state of its box. The dipole is the whole cell's, and is positive where its positive end is on top.", "in_order": [{"state": "the surface before the step", "is": "a minimum", "energy_eV": 0.0, "lengths_Å": {"H119–O131": 3.47, "O116–H119": 0.97, "Zr125–O131": 1.94}, "stiff_vibrations_per_cm": [3752, 3780, 3783, 3951], "bonded_neighbours_Å": {"O116": "H119 0.97, Hf91 2.25, Hf107 2.39, Zr125 2.38", "H119": "O116 0.97", "Zr125": "O122 1.91, O131 1.94, O128 2.13, O126 2.21, O96 2.29, O116 2.38", "O131": "H132 0.95, Zr125 1.94"}, "bader_charges_e": {"O116": -1.29, "H119": 0.59, "Zr125": 2.65, "O131": -1.27}, "gap_eV": {"r²SCAN+rVV10": 4.83, "HSE06-D3(BJ)": 5.96}, "band_edges_from_the_vacuum_eV": {"r²SCAN+rVV10": {"highest_filled": -6.64, "lowest_empty": -1.81}, "HSE06-D3(BJ)": {"highest_filled": -7.39, "lowest_empty": -1.42}}, "dipole_e_Å": 0.26}, {"state": "the path's start", "is": "a minimum", "energy_eV": 0.0, "lengths_Å": {"H119–O131": 3.5, "O116–H119": 0.97, "Zr125–O131": 1.94}}, {"state": "the saddle", "is": "a saddle", "energy_eV": 0.9, "lengths_Å": {"H119–O131": 1.16, "O116–H119": 1.3, "Zr125–O131": 2.19}, "angles_deg": {"O116–H119–O131": 147, "Zr125–O131–H119": 77}, "imaginary_wavenumber_per_cm": 710, "stiff_vibrations_per_cm": [1366, 1770, 3767, 3772, 3838], "bonded_neighbours_Å": {"O116": "Hf91 2.10, Hf107 2.28, Zr125 2.26", "H119": "O131 1.16, Zr125 2.23", "Zr125": "O122 1.89, O96 2.09, O128 2.15, O126 2.19, O131 2.19, O116 2.26, H119 2.23", "O131": "H132 0.96, H119 1.16, Zr125 2.19"}, "bader_charges_e": {"O116": -1.33, "H119": 0.63, "Zr125": 2.6, "O131": -1.24}, "gap_eV": {"r²SCAN+rVV10": 4.79, "HSE06-D3(BJ)": 5.8}, "dipole_e_Å": 0.3}, {"state": "the path's end", "is": "a minimum", "energy_eV": 0.82, "lengths_Å": {"H119–O131": 0.98, "O116–H119": 1.96, "Zr125–O131": 2.31}, "stiff_vibrations_per_cm": [1610, 3464, 3767, 3769, 3818], "bonded_neighbours_Å": {"O116": "Hf91 2.08, Hf107 2.26, Zr125 2.11", "H119": "O131 0.98", "Zr125": "O122 1.90, O96 2.10, O116 2.11, O126 2.17, O128 2.19, O131 2.31", "O131": "H132 0.96, H119 0.98, Zr125 2.31"}, "bader_charges_e": {"O116": -1.33, "H119": 0.64, "Zr125": 2.59, "O131": -1.22}, "gap_eV": {"r²SCAN+rVV10": 4.65, "HSE06-D3(BJ)": 5.62}, "dipole_e_Å": 0.49}, {"state": "the surface after the step", "is": "a minimum", "stiff_vibrations_per_cm": [3769, 3769], "bonded_neighbours_Å": {"O116": "Zr125 2.03, Hf91 2.09, Hf107 2.30", "Zr125": "O122 1.90, O116 2.03, O96 2.05, O126 2.17, O128 2.20"}, "bader_charges_e": {"O116": -1.31, "Zr125": 2.54}, "gap_eV": {"r²SCAN+rVV10": 4.57, "HSE06-D3(BJ)": 5.48}, "band_edges_from_the_vacuum_eV": {"r²SCAN+rVV10": {"highest_filled": -6.48, "lowest_empty": -1.9}, "HSE06-D3(BJ)": {"highest_filled": -7.19, "lowest_empty": -1.71}}, "dipole_e_Å": 0.41}, {"state": "the leaving gas", "is": "a molecule of H₂O", "lengths_Å": {"H119–O131": 0.96}, "stiff_vibrations_per_cm": [1642, 3812, 3913], "bonded_neighbours_Å": {"H119": "O131 0.96", "O131": "H119 0.96, H132 0.96"}, "bader_charges_e": {"H119": 0.57, "O131": -1.14}, "homo_lumo_gap_eV": {"r²SCAN+rVV10": 7.22, "HSE06-D3(BJ)": 7.97}}]}, "structures": {"about": "Positions in Å of the reacting groups and the atoms that hold them, with the vacuum along +z. The slab is periodic in its plane, so two bonded atoms may be printed a cell apart. The minima and saddles are r²SCAN+rVV10's.", "the path's start": "Hf91 2.16 9.04 14.48; O96 0.71 12.36 15.10; Hf107 -0.73 10.81 15.08; O116 1.22 10.08 16.25; H119 0.93 9.38 16.85; O122 2.68 12.90 16.76; Zr125 1.03 12.17 17.38; O126 -0.88 11.06 17.21; O128 -0.03 14.00 17.15; O131 1.32 11.87 19.27; H132 1.73 11.87 20.13", "the saddle": "Hf91 2.12 9.08 14.55; O96 0.74 12.37 15.12; Hf107 -0.73 10.73 15.12; O116 1.20 10.09 16.15; H119 1.55 9.93 17.39; O122 2.71 12.98 16.77; Zr125 1.08 12.10 17.17; O126 -0.89 11.16 17.24; O128 0.00 13.97 17.17; O131 1.77 10.44 18.41; H132 2.70 10.31 18.63", "the path's end": "Hf91 2.10 9.09 14.57; O96 0.74 12.37 15.09; Hf107 -0.73 10.72 15.11; O116 1.19 10.12 16.14; H119 2.04 9.80 17.87; O122 2.71 12.94 16.76; Zr125 1.10 11.99 17.12; O126 -0.89 11.15 17.26; O128 0.03 13.89 17.15; O131 2.16 10.50 18.55; H132 3.11 10.62 18.66"}, "run_times": ["search for the lowest product with the learned potential PET-MAD and D3(BJ), 5 runs (131 to 134 atoms): 327 to 549 s each on 16 vCPUs (AMD EPYC, Intel Xeon).", "first guesses at the step's saddles with the learned potential PET-MAD and D3(BJ), 5 runs (131 to 134 atoms): 382 to 828 s each on 16 vCPUs (AMD EPYC, Intel Xeon).", "relaxations with a learned potential, and not DFT, 5 runs (129 to 132 atoms): 24 to 46 s each on one shared H100.", "checks of the proposed structures with the learned potential PET-MAD and D3(BJ), 6 runs (131 to 134 atoms): 33 to 162 s each on 8 vCPUs (AMD EPYC, Intel Xeon).", "r²SCAN+rVV10 relaxation in our DFT code, with the learned potential PET-MAD choosing the steps, 25 runs (126 to 132 atoms): 44 to 221 s each on 16 vCPUs (AMD EPYC, Intel Xeon).", "r²SCAN+rVV10 single point in our DFT code, with a search for lower electronic states, 30 runs (126 to 132 atoms): 99 to 392 s each on 16 vCPUs (AMD EPYC, AMD EPYC 9755, Intel Xeon, Intel Xeon 6975P-C).", "r²SCAN+rVV10 relaxation of a molecule in our DFT code, with the learned potential PET-MAD choosing the steps, 3 runs (3 to 5 atoms): 12 to 22 s each on 8 vCPUs (AMD EPYC).", "r²SCAN+rVV10 single point of a molecule in our DFT code, with a search for lower electronic states, 3 runs (3 to 5 atoms): 15 to 25 s each on 8 vCPUs (AMD EPYC).", "search for the step's paths with the learned potential PET-MAD and D3(BJ) (132 atoms): 4,672 s on 16 vCPUs (AMD EPYC).", "searches for saddles and their ends with a learned potential, and not DFT, 3 runs (132 atoms): 21 to 388 s each on one shared H100.", "turning groups about their bonds, with no energies: 2 s on 4 vCPUs (AMD EPYC).", "r²SCAN+rVV10 search for saddles and their ends in our DFT code, with the learned potential PET-MAD choosing the steps (132 atoms): 3,237 s on 16 vCPUs (Intel Xeon).", "rev-vdW-DF2 single point in our DFT code, with a search for lower electronic states, 2 runs (129 to 132 atoms): 100 to 269 s each on 16 vCPUs (Intel Xeon).", "RPBE single point in our DFT code, with a search for lower electronic states, 2 runs (129 to 132 atoms): 52 to 63 s each on 16 vCPUs (AMD EPYC).", "HSE06-D3(BJ) single point in our DFT code, with a search for lower electronic states, 2 runs (129 to 132 atoms): 23 to 24 s each on one H100.", "ωB97M-V single point in our DFT code, with a search for lower electronic states, 2 runs (129 to 132 atoms): 58 s each on one H100.", "rev-vdW-DF2 single point of a molecule in our DFT code, with a search for lower electronic states (3 atoms): 15 s on 8 vCPUs (AMD EPYC 9755).", "RPBE single point of a molecule in our DFT code, with a search for lower electronic states (3 atoms): 7 s on 8 vCPUs (AMD EPYC 9755).", "HSE06-D3(BJ) single point of a molecule in our DFT code, with a search for lower electronic states (3 atoms): 13 s on 8 vCPUs (AMD EPYC 9755).", "ωB97M-V single point of a molecule in our DFT code, with a search for lower electronic states (3 atoms): 166 s on 8 vCPUs (Intel Xeon).", "rev-vdW-DF2 single points on 3 structures in our DFT code, with a search for lower electronic states (132 atoms): 207 s on 16 vCPUs (AMD EPYC).", "RPBE single points on 3 structures in our DFT code, with a search for lower electronic states (132 atoms): 313 s on 16 vCPUs (AMD EPYC 9755).", "HSE06-D3(BJ) single points on 3 structures in our DFT code, with a search for lower electronic states (132 atoms): 64 s on one H100.", "ωB97M-V single points on 3 structures in our DFT code, with a search for lower electronic states (132 atoms): 177 s on one H100.", "r²SCAN+rVV10 force constants by finite differences in our DFT code, 4 runs (129 to 132 atoms): 888 to 1,728 s each on 16 vCPUs (AMD EPYC, Intel Xeon).", "r²SCAN+rVV10 force constants by finite differences in our DFT code (3 atoms): 63 s on 8 vCPUs (AMD EPYC 9755)."]}